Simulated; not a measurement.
{"material": "amorphous Mg₀.₉Ba₀.₁O₁ on monolayer MoS₂", "family": "amorphous insulators on monolayer channels", "design": {"channel": "MoS2", "host": "Mg", "guest": "Ba", "share": 0.1, "nitrogen": 0}, "what": "one periodic stack of amorphous Mg₀.₉Ba₀.₁O₁ and monolayer MoS₂, with two interfaces", "formula": "Ba7Mg63Mo12H8O74S24", "method": "A stack is periodic, with one perfect trigonal prismatic sheet of 12 formula units between the two faces of a film of the insulator. The film was melted and quenched alone by the learned potential PET-MAD, with every mass set to 25 u, and four hydrogens on each face, which extra anions balance (two H₂O in an oxide). Restraints kept it within 21 Å, the anions apart, and each hydrogen on an anion near its face. That potential, with D3's dispersion, laid the sheet on the film and set the stack's height. Then r²SCAN+rVV10 relaxed its atoms for up to about eight steps at Γ, and r²SCAN at one other k-point lined up the sheet and the film's middle by the potentials at their atoms. The insulator's edges are medians over 6 cells of the glass alone, which PET-MAD quenched and r²SCAN relaxed. They are from PBE0 with 1/ε∞ of exact exchange, in one snapshot of PET-MAD's zero-point and 300 K vibrations. The sheet is cut from the 2H crystal, as r²SCAN+rVV10 relaxes that. Its edges are the free sheet's in HSE06, each moved as spin–orbit coupling moves r²SCAN's. The code is our DFT code, but for the crystal, the spin–orbit shifts and the glass's ε∞, which are VASP's.", "check_against_measurements": {"summary": "This method failed its check, against 20 barriers for holes by photoemission on MoS₂ and WS₂ of one or more layers. A change of insulator was 1.31 eV off (root mean square), where 0.5 was allowed and predicting no change gives 1.28. The values were 1.0 eV off, and the worst, one each of TiO₂ and ZnO, 2.5 eV. Three changes of channel on silica were 0.95 eV off, against 0.57. Six conduction edges by internal photoemission were from 0.4 eV too low to 1.4 eV too high. These figures are from before hydrogen was tethered to the anions in the melt. The channel's gap, which the barrier for electrons subtracts, is unchecked, as are the density, the permittivity and the bonds.", "properties": {}}, "caveats": ["The barriers rest on the dipoles of the film's faces, which the potential and the assumed amount of hydrogen set, and the standard errors leave that out. The potential feels no long-range field, and nothing keeps a film unpolarised. So a stack's barriers are for the film's middle, between faces whose own can differ by 2 eV. An insulator that is grown on a sheet may meet it quite differently, and its screening of the sheet's gap isn't included.", "A stack has a gap if r²SCAN gives it over 0.3 eV at its one k-point. The others are averaged in, and the mean is unsound if they are the majority.", "By our own rule, a cell is partly crystallised if its cations' strongest Bragg peak is over half a perfect crystal's. Glassy ones have 0.15 to 0.4 of it, and some lie between.", "The hybrid's gaps of these glasses can miss those of real films by about 2 eV either way. Silica's is 9.9 eV against a measured 8.9 (Afanas'ev and Stesmans, 2000).", "The quick quench leaves defects in some films, such as molecules of water, or silicon with under four anions."], "this_stack": {"electron_barrier_ev": 2.644, "hole_barrier_ev": 0.785, "r2scan_gap_at_one_k_point_ev": 1.267}, "mean_of_all_stacks": {"electron_barrier_ev": 3.234, "hole_barrier_ev": 0.196, "percent_with_a_gap": 68.75}, "partly_crystallised": false, "strongest_bragg_peak_of_the_cations": 0.242, "closest_pair_across_without_hydrogen": {"atoms": "S–O", "angstrom": 2.8}, "hydrogens_on_no_anion": 0, "oxygens_with_two_or_more_hydrogens": 0, "quench_ps": 15.0, "structure_from_learned_potential": {"lattice_angstrom": [[11.0, 0.0, 0.0], [-5.5, 9.526, 0.0], [0.0, 0.0, 26.202]], "sites_fractional": [["Mo", 0.187, 0.686, 0.0648], ["S", 0.8565, 0.3559, 0.0074], ["S", 0.8538, 0.3543, 0.1249], ["Mo", 0.3541, 0.0188, 0.0641], ["S", 0.0206, 0.6875, 0.006], ["S", 0.0222, 0.6869, 0.1249], ["Mo", 0.1883, 0.1884, 0.0655], ["S", 0.8547, 0.8536, 0.0066], ["S", 0.8541, 0.8533, 0.1255], ["Mo", 0.3545, 0.5217, 0.0649], ["S", 0.0218, 0.189, 0.0072], ["S", 0.0208, 0.1882, 0.1248], ["Mo", 0.5215, 0.8533, 0.0646], ["S", 0.1876, 0.5202, 0.0057], ["S", 0.1893, 0.5221, 0.1249], ["Mo", 0.5225, 0.3549, 0.0642], ["S", 0.1861, 0.0203, 0.0064], ["S", 0.1893, 0.0212, 0.1244], ["Mo", 0.6878, 0.6873, 0.0656], ["S", 0.354, 0.3543, 0.0054], ["S", 0.3575, 0.3564, 0.1237], ["Mo", 0.8544, 0.0201, 0.0656], ["S", 0.522, 0.6868, 0.0057], ["S", 0.5206, 0.6876, 0.1244], ["Mo", 0.689, 0.1866, 0.0647], ["S", 0.354, 0.8522, 0.005], ["S", 0.3545, 0.8525, 0.1233], ["Mo", 0.8552, 0.5219, 0.0657], ["S", 0.5221, 0.187, 0.0049], ["S", 0.5214, 0.1859, 0.1223], ["Mo", 0.0204, 0.8524, 0.0659], ["S", 0.6898, 0.5225, 0.0057], ["S", 0.6874, 0.5205, 0.1246], ["Mo", 0.0228, 0.3559, 0.0661], ["S", 0.6895, 0.0204, 0.0056], ["S", 0.6868, 0.0202, 0.1243], ["O", 0.3252, 0.9833, 0.4959], ["O", 0.9364, 0.7002, 0.3841], ["Mg", 0.7808, 0.0555, 0.3022], ["Mg", 0.9423, 0.2368, 0.8837], ["Mg", 0.286, 0.3561, 0.8059], ["O", 0.7144, 0.6576, 0.7383], ["O", 0.1756, 0.8499, 0.6307], ["Mg", 0.9144, 0.8789, 0.3823], ["O", 0.0541, 0.5373, 0.3363], ["O", 0.5896, 0.8982, 0.3068], ["O", 0.5314, 0.1599, 0.3288], ["Mg", 0.8866, 0.7534, 0.6963], ["Mg", 0.168, 0.8299, 0.8421], ["O", 0.6296, 0.0642, 0.5389], ["O", 0.2097, 0.4636, 0.552], ["Mg", 0.5237, 0.6211, 0.7632], ["Mg", 0.5192, 0.0625, 0.4808], ["O", 0.3244, 0.5916, 0.2626], ["Mg", 0.1397, 0.3138, 0.6671], ["O", 0.6211, 0.2607, 0.4545], ["Mg", 0.6301, 0.2177, 0.5763], ["O", 0.4491, 0.6216, 0.6914], ["O", 0.9742, 0.3949, 0.4384], ["O", 0.0026, 0.2286, 0.614], ["Mg", 0.175, 0.522, 0.8422], ["O", 0.805, 0.5178, 0.8056], ["O", 0.1876, 0.3406, 0.7371], ["Mg", 0.2637, 0.9005, 0.7449], ["O", 0.7492, 0.4686, 0.3057], ["Mg", 0.4724, 0.9817, 0.2909], ["Mg", 0.331, 0.4289, 0.3753], ["O", 0.279, 0.7477, 0.7144], ["O", 0.3564, 0.9157, 0.811], ["O", 0.7751, 0.2913, 0.6303], ["O", 0.1507, 0.3197, 0.3379], ["Ba", 0.249, 0.9315, 0.4028], ["Mg", 0.8655, 0.7072, 0.7942], ["Mg", 0.9988, 0.3504, 0.362], ["O", 0.9265, 0.5888, 0.694], ["Mg", 0.0986, 0.0172, 0.7533], ["O", 0.4271, 0.129, 0.6039], ["O", 0.1412, 0.1477, 0.8064], ["O", 0.4622, 0.4087, 0.7731], ["O", 0.1017, 0.9358, 0.8846], ["O", 0.9064, 0.9772, 0.3135], ["Mg", 0.9534, 0.9488, 0.5262], ["Mg", 0.5, 0.3384, 0.4724], ["Mg", 0.2509, 0.5511, 0.7292], ["Mg", 0.5609, 0.8601, 0.5461], ["Ba", 0.2207, 0.727, 0.5354], ["O", 0.7972, 0.6891, 0.6282], ["O", 0.5877, 0.8349, 0.7673], ["Mg", 0.1179, 0.6639, 0.6653], ["Mg", 0.4088, 0.2339, 0.3395], ["O", 0.8314, 0.8377, 0.8338], ["Mg", 0.3989, 0.5047, 0.5185], ["O", 0.5562, 0.9873, 0.4196], ["Mg", 0.3509, 0.5873, 0.6198], ["O", 0.6593, 0.4127, 0.5671], ["Ba", 0.8184, 0.099, 0.4569], ["Mg", 0.7905, 0.9301, 0.77], ["Mg", 0.0983, 0.1209, 0.3323], ["Mg", 0.3662, 0.2919, 0.7104], ["O", 0.0103, 0.4228, 0.7935], ["Mg", 0.9415, 0.6184, 0.3114], ["O", 0.9815, 0.5704, 0.5889], ["O", 0.4167, 0.6462, 0.3687], ["O", 0.7294, 0.8305, 0.41], ["Mg", 0.861, 0.8251, 0.2655], ["O", 0.2038, 0.2414, 0.2282], ["Mg", 0.4813, 0.8194, 0.7041], ["Mg", 0.2943, 0.0877, 0.5445], ["O", 0.4374, 0.4117, 0.3102], ["Mg", 0.99, 0.3995, 0.6104], ["Mg", 0.6133, 0.2137, 0.6807], ["Mg", 0.7064, 0.2811, 0.291], ["O", 0.0787, 0.0494, 0.4062], ["Mg", 0.6007, 0.5909, 0.6633], ["Mg", 0.1069, 0.3842, 0.4868], ["Ba", 0.8388, 0.4987, 0.4969], ["Mg", 0.7702, 0.9513, 0.8733], ["O", 0.5379, 0.3076, 0.2297], ["O", 0.8375, 0.101, 0.815], ["Mg", 0.8881, 0.4518, 0.7485], ["O", 0.5685, 0.8795, 0.8777], ["Mg", 0.5138, 0.7041, 0.2835], ["Mg", 0.1902, 0.8985, 0.2767], ["Mg", 0.3928, 0.9396, 0.631], ["O", 0.3457, 0.2813, 0.5238], ["Mg", 0.4376, 0.7936, 0.8175], ["Mg", 0.4658, 0.3474, 0.6014], ["O", 0.3567, 0.9997, 0.2301], ["Mg", 0.3378, 0.6388, 0.4364], ["O", 0.3449, 0.5878, 0.8016], ["Ba", 0.6574, 0.5631, 0.3776], ["O", 0.0652, 0.8293, 0.7742], ["O", 0.7467, 0.8771, 0.5336], ["Mg", 0.6553, 0.7453, 0.4752], ["Ba", 0.7863, 0.0263, 0.6336], ["Mg", 0.1024, 0.1179, 0.8777], ["O", 0.9209, 0.9535, 0.7136], ["O", 0.1113, 0.6445, 0.8676], ["Mg", 0.2065, 0.2158, 0.4504], ["O", 0.2741, 0.0761, 0.7139], ["Mg", 0.2201, 0.0579, 0.6415], ["O", 0.7302, 0.1505, 0.248], ["O", 0.2924, 0.8389, 0.3196], ["O", 0.1563, 0.5024, 0.6581], ["O", 0.5684, 0.3921, 0.6732], ["O", 0.3865, 0.2891, 0.408], ["O", 0.0489, 0.1766, 0.5006], ["Ba", 0.6128, 0.1368, 0.8169], ["Mg", 0.5704, 0.8476, 0.3787], ["O", 0.8206, 0.3178, 0.8889], ["O", 0.2442, 0.0883, 0.304], ["O", 0.9047, 0.748, 0.525], ["O", 0.9288, 0.0725, 0.9124], ["O", 0.274, 0.4363, 0.4477], ["O", 0.5028, 0.5516, 0.5904], ["Mg", 0.0324, 0.5883, 0.4045], ["Mg", 0.2535, 0.6489, 0.3186], ["Mg", 0.794, 0.4876, 0.6327], ["O", 0.5505, 0.0117, 0.6794], ["Mg", 0.2667, 0.401, 0.2736], ["O", 0.4659, 0.7128, 0.4939], ["Mg", 0.0251, 0.2466, 0.7872], ["Mg", 0.991, 0.7679, 0.592], ["O", 0.6039, 0.5485, 0.4834], ["Mg", 0.6082, 0.4855, 0.2646], ["O", 0.4241, 0.7913, 0.6024], ["Mg", 0.6974, 0.6289, 0.5592], ["O", 0.1983, 0.6926, 0.4417], ["O", 0.8052, 0.2074, 0.3497], ["O", 0.2762, 0.2693, 0.6379], ["O", 0.1064, 0.0213, 0.5763], ["O", 0.9992, 0.7732, 0.2659], ["O", 0.1407, 0.3355, 0.8628], ["Mg", 0.6371, 0.1756, 0.3889], ["O", 0.6718, 0.6809, 0.2719], ["Mg", 0.3337, 0.1701, 0.2357], ["Mg", 0.927, 0.4964, 0.85], ["O", 0.6947, 0.2958, 0.744], ["Mg", 0.1531, 0.238, 0.5686], ["Mg", 0.6473, 0.4471, 0.753], ["H", 0.3605, 0.9594, 0.1979], ["H", 0.728, 0.1408, 0.2117], ["H", 0.5718, 0.2965, 0.1972], ["H", 0.1575, 0.2409, 0.1971], ["H", 0.0773, 0.8985, 0.9186], ["H", 0.9224, 0.8783, 0.8516], ["H", 0.7946, 0.326, 0.9233], ["H", 0.5277, 0.8673, 0.911]]}, "structure_after_r2scan": {"lattice_angstrom": [[11.0, 0.0, 0.0], [-5.5, 9.526, 0.0], [0.0, 0.0, 26.202]], "sites_fractional": [["Mo", 0.2645, 0.7544, 0.0583], ["S", 0.934, 0.425, 0.999], ["S", 0.9331, 0.422, 0.1181], ["Mo", 0.4319, 0.0884, 0.0585], ["S", 0.0977, 0.756, 0.9993], ["S", 0.0993, 0.7551, 0.119], ["Mo", 0.266, 0.2566, 0.0586], ["S", 0.9316, 0.9216, 0.9999], ["S", 0.9317, 0.9222, 0.1195], ["Mo", 0.4315, 0.5888, 0.0584], ["S", 0.0975, 0.2538, 0.9988], ["S", 0.0981, 0.2569, 0.1168], ["Mo", 0.5992, 0.9224, 0.0587], ["S", 0.266, 0.5894, 0.998], ["S", 0.265, 0.5885, 0.1181], ["Mo", 0.5986, 0.4228, 0.0587], ["S", 0.2646, 0.0884, 0.9994], ["S", 0.2668, 0.0909, 0.1186], ["Mo", 0.7658, 0.7552, 0.0596], ["S", 0.4321, 0.4226, 0.9986], ["S", 0.4319, 0.4233, 0.1183], ["Mo", 0.9314, 0.0879, 0.0588], ["S", 0.6003, 0.7557, 0.9993], ["S", 0.5977, 0.7551, 0.1186], ["Mo", 0.7668, 0.2553, 0.0581], ["S", 0.4319, 0.9217, 0.9988], ["S", 0.4316, 0.9209, 0.1176], ["Mo", 0.9323, 0.5896, 0.0593], ["S", 0.5979, 0.2554, 0.9991], ["S", 0.601, 0.255, 0.1168], ["Mo", 0.0985, 0.922, 0.0598], ["S", 0.766, 0.5897, 0.9994], ["S", 0.7647, 0.5878, 0.1191], ["Mo", 0.0999, 0.4235, 0.0579], ["S", 0.7663, 0.0877, 0.9988], ["S", 0.7654, 0.0891, 0.1183], ["O", 0.3051, 0.9652, 0.4973], ["O", 0.9189, 0.6834, 0.3832], ["Mg", 0.7676, 0.0374, 0.304], ["Mg", 0.9222, 0.2339, 0.8758], ["Mg", 0.2583, 0.3445, 0.8056], ["O", 0.6949, 0.6422, 0.7423], ["O", 0.1549, 0.8337, 0.633], ["Mg", 0.8966, 0.8625, 0.3843], ["O", 0.036, 0.5168, 0.3371], ["O", 0.5741, 0.884, 0.3071], ["O", 0.5226, 0.1488, 0.3273], ["Mg", 0.8673, 0.7339, 0.6994], ["Mg", 0.1447, 0.8144, 0.847], ["O", 0.6126, 0.0497, 0.5392], ["O", 0.1945, 0.4464, 0.5526], ["Mg", 0.5012, 0.6038, 0.7646], ["Mg", 0.499, 0.0457, 0.4819], ["O", 0.3089, 0.5756, 0.2626], ["Mg", 0.1257, 0.3022, 0.668], ["O", 0.6048, 0.2443, 0.455], ["Mg", 0.6114, 0.1996, 0.5789], ["O", 0.432, 0.6078, 0.6922], ["O", 0.9574, 0.3782, 0.4399], ["O", 0.9866, 0.2135, 0.6157], ["Mg", 0.1499, 0.5042, 0.8467], ["O", 0.7798, 0.5009, 0.8118], ["O", 0.1505, 0.3337, 0.7392], ["Mg", 0.2399, 0.8802, 0.7486], ["O", 0.7345, 0.4502, 0.3037], ["Mg", 0.4535, 0.9647, 0.2934], ["Mg", 0.3148, 0.4103, 0.3763], ["O", 0.2608, 0.7342, 0.7155], ["O", 0.3318, 0.8959, 0.815], ["O", 0.7584, 0.2736, 0.6325], ["O", 0.1348, 0.3013, 0.3383], ["Ba", 0.2284, 0.9121, 0.4046], ["Mg", 0.8431, 0.6902, 0.7985], ["Mg", 0.9851, 0.3322, 0.3647], ["O", 0.9078, 0.5675, 0.7001], ["Mg", 0.0768, 0.9994, 0.7562], ["O", 0.4074, 0.1118, 0.6055], ["O", 0.1105, 0.1353, 0.8064], ["O", 0.4356, 0.3916, 0.7725], ["O", 0.0901, 0.9363, 0.8876], ["O", 0.8918, 0.9586, 0.3149], ["Mg", 0.936, 0.9326, 0.5276], ["Mg", 0.4826, 0.3209, 0.4731], ["Mg", 0.2378, 0.542, 0.7277], ["Mg", 0.5427, 0.8445, 0.5469], ["Ba", 0.2009, 0.7092, 0.5366], ["O", 0.7786, 0.6692, 0.6312], ["O", 0.5632, 0.814, 0.7696], ["Mg", 0.0963, 0.6462, 0.6664], ["Mg", 0.3942, 0.217, 0.3395], ["O", 0.8125, 0.8237, 0.8376], ["Mg", 0.3827, 0.4874, 0.5191], ["O", 0.5326, 0.9683, 0.4199], ["Mg", 0.3343, 0.5729, 0.619], ["O", 0.6425, 0.3951, 0.5693], ["Ba", 0.798, 0.0833, 0.46], ["Mg", 0.7652, 0.9049, 0.7707], ["Mg", 0.0835, 0.1031, 0.3342], ["Mg", 0.3564, 0.2699, 0.7104], ["O", 0.9627, 0.3793, 0.8104], ["Mg", 0.9265, 0.6011, 0.3108], ["O", 0.963, 0.5551, 0.5925], ["O", 0.3999, 0.6293, 0.3686], ["O", 0.7107, 0.8131, 0.4109], ["Mg", 0.845, 0.8056, 0.2678], ["O", 0.1917, 0.2307, 0.2257], ["Mg", 0.4637, 0.8054, 0.7055], ["Mg", 0.276, 0.0708, 0.5463], ["O", 0.4225, 0.3955, 0.3109], ["Mg", 0.9719, 0.3835, 0.6124], ["Mg", 0.6032, 0.1983, 0.6839], ["Mg", 0.7125, 0.2678, 0.2971], ["O", 0.0628, 0.0321, 0.407], ["Mg", 0.5811, 0.5732, 0.6644], ["Mg", 0.091, 0.367, 0.4878], ["Ba", 0.822, 0.4811, 0.4989], ["Mg", 0.7503, 0.9412, 0.8736], ["O", 0.5049, 0.3056, 0.2193], ["O", 0.8091, 0.0771, 0.8136], ["Mg", 0.8681, 0.4348, 0.7577], ["O", 0.5478, 0.8647, 0.8792], ["Mg", 0.4979, 0.6872, 0.2851], ["Mg", 0.1738, 0.8822, 0.2763], ["Mg", 0.3727, 0.9229, 0.6334], ["O", 0.3293, 0.2647, 0.5253], ["Mg", 0.415, 0.7756, 0.8195], ["Mg", 0.4483, 0.3292, 0.6024], ["O", 0.3437, 0.9867, 0.2298], ["Mg", 0.3211, 0.6219, 0.4371], ["O", 0.3169, 0.5706, 0.8027], ["Ba", 0.6418, 0.5456, 0.3786], ["O", 0.0434, 0.8128, 0.7793], ["O", 0.731, 0.866, 0.5341], ["Mg", 0.6391, 0.7288, 0.4769], ["Ba", 0.7695, 0.0094, 0.6344], ["Mg", 0.086, 0.1179, 0.8793], ["O", 0.9011, 0.9345, 0.7156], ["O", 0.0826, 0.6263, 0.8733], ["Mg", 0.1894, 0.1978, 0.4515], ["O", 0.2528, 0.0565, 0.7169], ["Mg", 0.198, 0.0388, 0.6437], ["O", 0.7428, 0.1503, 0.2492], ["O", 0.2731, 0.8212, 0.32], ["O", 0.143, 0.4913, 0.6573], ["O", 0.5542, 0.3758, 0.6753], ["O", 0.3693, 0.2691, 0.4085], ["O", 0.0322, 0.16, 0.5013], ["Ba", 0.5888, 0.1181, 0.8195], ["Mg", 0.5527, 0.8309, 0.3797], ["O", 0.7847, 0.2917, 0.8949], ["O", 0.2288, 0.073, 0.303], ["O", 0.8857, 0.7308, 0.527], ["O", 0.9077, 0.0727, 0.9122], ["O", 0.2571, 0.4188, 0.448], ["O", 0.4859, 0.5343, 0.5918], ["Mg", 0.0145, 0.5703, 0.4051], ["Mg", 0.2355, 0.631, 0.3189], ["Mg", 0.7756, 0.4694, 0.6362], ["O", 0.5337, 0.9962, 0.6806], ["Mg", 0.2521, 0.3845, 0.2744], ["O", 0.449, 0.6959, 0.4949], ["Mg", 0.9901, 0.2184, 0.7828], ["Mg", 0.9713, 0.7509, 0.5941], ["O", 0.5873, 0.5307, 0.4842], ["Mg", 0.591, 0.4663, 0.2646], ["O", 0.4055, 0.7769, 0.6027], ["Mg", 0.6789, 0.6061, 0.5611], ["O", 0.1807, 0.6756, 0.4422], ["O", 0.79, 0.188, 0.3528], ["O", 0.2604, 0.253, 0.6411], ["O", 0.0884, 0.0067, 0.5778], ["O", 0.9837, 0.7544, 0.2639], ["O", 0.1352, 0.327, 0.8704], ["Mg", 0.6173, 0.156, 0.3902], ["O", 0.6551, 0.6631, 0.2715], ["Mg", 0.3159, 0.1551, 0.2348], ["Mg", 0.8921, 0.4777, 0.861], ["O", 0.6754, 0.2804, 0.7481], ["Mg", 0.1354, 0.2222, 0.5695], ["Mg", 0.6264, 0.4317, 0.756], ["H", 0.3584, 0.9515, 0.1982], ["H", 0.7498, 0.1468, 0.2129], ["H", 0.5617, 0.2799, 0.1993], ["H", 0.1499, 0.2389, 0.1948], ["H", 0.0578, 0.8965, 0.921], ["H", 0.9064, 0.8701, 0.8532], ["H", 0.7451, 0.2769, 0.9285], ["H", 0.5047, 0.8586, 0.9117]]}, "definitions": "The barrier for holes is the channel's valence edge less the insulator's, and that for electrons is the insulator's conduction edge less the channel's. By our own rule, the glass's valence edge passes over one filled level for every 20 anions, which in oxides usually puts it 0.2 to 0.7 eV under the highest, and with nitrogen can put it further. Its conduction edge passes over up to as many empty levels that are spread over fewer than ten atoms.", "run_times": ["r²SCAN and HSE06 on the channel in our DFT code, 2 runs (3 to 12 atoms): 8 to 30 s each on 16 vCPUs (AMD EPYC, Intel Xeon).", "melt, quench and vibrations of the glass with PET-MAD, 6 runs (126 atoms): 1,960 to 3,613 s each on 4 vCPUs (AMD EPYC).", "r²SCAN relaxation of the glass in our DFT code, 6 runs (126 atoms): 153 to 312 s each on 16 vCPUs (AMD EPYC, Intel Xeon).", "levels of the glass in our DFT code, once with HSE06 and twice with dielectric-dependent PBE0, 6 runs (126 atoms): 444 to 692 s each on 16 vCPUs (AMD EPYC).", "melt and quench of the film with PET-MAD, 16 runs (152 atoms): 1,281 to 3,345 s each on 4 vCPUs (AMD EPYC, Intel Xeon).", "relaxation of the sheet on the film with PET-MAD and D3, 16 runs (188 atoms): 494 to 800 s each on 4 vCPUs (AMD EPYC).", "r²SCAN+rVV10 relaxation of the stack in our DFT code, 16 runs (188 atoms): 93 to 398 s each on 16 vCPUs (AMD EPYC, Intel Xeon)."]}